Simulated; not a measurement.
{"formula": "MoRu7", "space_group": "P-6m2", "property": "optical response and colour of a metal", "method": {"name": "r²SCAN", "program": "dft", "known_error": "In our tests on 21 metals, its reflectance near 633 nm missed the measured one by 4 percentage points in the median, but by 19 to 28 in copper, TiN and AuAl₂, and in an earlier test by 38 in VN."}, "notes": ["The spectrum is that of independent particles, without local fields or spin–orbit coupling. The free electrons' damping isn't calculated, but taken as 0.1 eV. The transitions between bands are smeared by 0.1 eV, and their lifetimes, which would smooth peaks and dips, are left out.", "A reflectance is a flat surface's at normal incidence, and the colour is that of its mirror reflection in daylight. They and ε are means over polarisations. The film is free-standing and has that mean ε, and the sunlight is AM1.5G. The sphere is far smaller than the wavelength, and a value for a range is a mean over photon energy.", "The lowest plasmon is taken as the first energy at which ε₁ rises through zero with an ε₂ under 2, or under 5 if that zero is sharp. The strongest peak of energy loss can lie far higher. Over 8 eV ε₁ often grazes zero, so the plasmon can be many eV wide, and another zero could have counted. Its energy hasn't been tested against measurement."], "values": {"unscreened_plasma_energy_of_free_electrons_eV": 6.18, "least_unscreened_plasma_energy_over_polarisations_eV": 5.93, "polarisation_of_plasmon_and_onset": "along c", "lowest_plasmon_eV": 10.85, "interband_onset_eV": null, "reflectance_percent": {"450 nm": 70, "550 nm": 69, "633 nm": 68, "650 nm": 68}, "permittivity_at_633_nm": {"ε1": 0.45, "ε2": 51}, "interband_ε2": {"0.5 eV": 152, "0.75 eV": 71, "1 eV": 51, "1.25 eV": 46, "1.5 eV": 44, "2 eV": 50, "3 eV": 34, "5 eV": 10}, "colour_CIELAB": {"L*": 86, "a*": -1, "b*": -1, "C*": 1}, "sunlight_absorbed_by_an_opaque_piece_percent": 29, "daylight_through_a_10_nm_film_percent": 7, "width_of_hyperbolic_range_eV": 0.0, "absorption_of_a_small_sphere_in_water_um2_per_um3": {"400 to 700 nm": 5.9, "700 to 1350 nm": 2.7}, "mean_interband_ε2_from_800_to_2500_nm": 63}, "structure": {"cell": {"a": 5.436, "c": 4.293}, "sites": [["Mo", "1a", 0, 0, 0], ["Ru", "1d", "1/3", "2/3", 0.5], ["Ru", "3j", 0.497, 0.503, 0], ["Ru", "3k", 0.8311, 0.1689, 0.5]], "relaxed_in": "r²SCAN", "starting_structure": "an ordered model of a disordered alloy, made by putting other elements into a structure from the Materials Project or the Crystallography Open Database and relaxing it with the learned potential PET-OMat"}, "ground_state": {"method": "r²SCAN", "program": "dft", "energy_above_hull_meV_per_atom": 0, "magnetic_order": "none"}, "notes_on_the_results": {"notes": ["The free electrons' plasma energy is 6.18 eV (5.9 across c and 6.7 along c). The plasmon is given for light polarised along c, where the crystal conducts best. With the transitions between bands, the lowest plasmon lies at 10.85 eV, where that polarisation's ε₁ rises through zero and ε₂, with the free electrons' part, is 0.91.", "For light polarised along c, the ε₂ of the transitions between bands is already over 1 at 0.3 eV, the lowest energy that is looked at, so no onset is given. A clear window, in which it stays under 1 just above the plasmon, is looked for only where the plasmon lies under 5 eV.", "At 633 nm, by axis, ε is 6.6 + 55i across c and −12 + 43i along c. Depending on the polarisation, it reflects 67% across c and 70% along c, a contrast of 3 points.", "The absorption of a small sphere of it in water has no strong, clear peak between 0.5 and 5 eV, but rises to 27 μm² per μm³ by 5 eV. The sphere's plasmon needs ε₁ near −3.5 and a small ε₂.", "From 1.19 eV to 2.24 eV, ε₁ is negative for one polarisation and positive for another. But to count as hyperbolic it has to be larger in size than ε₂ in both, and no such range is 0.05 eV wide. Within that stretch it comes nearest at 1.60 eV, where ε is 17 + 48i across c and −19 + 43i along c."]}, "run_times": {"this_property": ["r²SCAN single point with independent-particle optics (8 atoms, 640 k-points, 75 empty bands): 39 min on 4 vCPUs (AMD EPYC)."]}}